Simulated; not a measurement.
{"material": "amorphous In₄₇Ga₃₇Zn₁₆ oxide", "nominal_atomic_percent": {"Ga": 15.29, "In": 19.42, "O": 58.68, "Zn": 6.61}, "how_its_cells_were_made": "The learned potential PET-MAD-S 1.6 cooled 6 melts of about 98 atoms (starting temperature 3300 to 3600 K) at 73 to 78 K/ps, with its pressure corrected to DFT's, to 45% of their starting temperature, and then to 300 K in a few ps. VASP, in r²SCAN+rVV10 without spin, then relaxed each glass's atoms and volume at 0 K. Springs kept the hot anions from pairing. So fast a quench leaves more disorder than a real glass has, and the composition may really crystallise or unmix.", "cell": "Number 1 of 6. One cell's values scatter about the glass's.", "atoms_in_the_cell": {"Ga": 15, "In": 19, "O": 58, "Zn": 7}, "structure": {"method": "A learned potential's quench, last relaxed in r²SCAN+rVV10 by our DFT code.", "cubic_cell_side_angstrom": 10.759, "positions_angstrom": {"Ga": [[9.89, 9.18, 7.5], [8.74, 7.74, 10.24], [4.99, 4.21, 7.21], [8.78, 0.6, 6.24], [6.55, 0.52, 3.6], [4.01, 3.15, 9.7], [10.09, 3.41, 6.17], [7.12, 6.44, 2.06], [10.59, 6.4, 7.12], [9.27, 1.48, 10.53], [7.54, 6.3, 7.76], [6.67, 1.62, 0.65], [5.47, 3.1, 4.13], [7.94, 8.51, 4.67], [4.81, 7.52, 6.75]], "In": [[3.57, 0.61, 2.64], [4.86, 0.93, 6.68], [2.41, 9.18, 7.08], [1.07, 1.12, 8.07], [0.33, 10.03, 4.2], [2.69, 6.02, 5.11], [2.97, 7.7, 2.09], [7.33, 2.34, 8.2], [2.35, 2.16, 5.15], [1.02, 9.73, 0.35], [6.01, 9.1, 1.54], [1.4, 2.2, 0.52], [9.69, 6.13, 4.41], [7.03, 4.67, 10.34], [4.3, 4.48, 1.78], [4.21, 6.69, 9.57], [9.24, 2.41, 3.2], [3.69, 10.61, 9.71], [6.63, 9.7, 8.6]], "O": [[5.23, 2.42, 8.26], [10.48, 4.64, 7.47], [2.95, 3.64, 0.47], [10.72, 6.0, 2.6], [7.15, 9.61, 3.37], [10.39, 8.09, 0.24], [0.17, 3.21, 1.99], [5.33, 9.46, 10.34], [2.65, 7.6, 0.01], [2.65, 0.39, 0.78], [4.65, 2.96, 5.79], [8.45, 3.23, 9.72], [1.78, 0.75, 3.73], [2.76, 0.62, 6.6], [8.56, 9.45, 6.14], [0.18, 7.71, 8.29], [8.47, 8.84, 8.82], [2.0, 4.11, 4.71], [0.71, 6.52, 5.52], [4.61, 9.9, 7.82], [2.91, 5.82, 2.89], [4.96, 0.31, 4.59], [3.29, 7.43, 7.88], [8.35, 6.12, 9.43], [3.93, 4.71, 8.67], [6.05, 7.37, 8.18], [10.54, 0.53, 0.76], [0.34, 5.19, 10.45], [7.75, 6.71, 3.84], [4.1, 9.35, 2.58], [9.68, 4.02, 4.49], [8.81, 6.65, 6.46], [0.07, 2.25, 9.62], [5.75, 4.7, 3.3], [7.68, 7.9, 0.97], [1.74, 10.0, 9.06], [4.03, 2.62, 3.04], [8.32, 1.97, 1.39], [1.25, 8.94, 2.37], [7.5, 0.77, 9.93], [9.86, 0.27, 7.83], [2.85, 1.76, 9.28], [6.74, 4.6, 7.81], [8.6, 2.45, 6.59], [0.59, 9.44, 6.2], [6.93, 0.51, 7.11], [7.08, 2.19, 3.99], [5.48, 7.23, 2.5], [5.78, 0.55, 1.84], [8.04, 5.02, 1.39], [3.37, 8.09, 5.38], [5.34, 5.75, 0.27], [0.7, 2.26, 6.39], [9.72, 8.4, 3.89], [9.53, 0.74, 4.46], [5.62, 3.05, 0.16], [4.66, 5.72, 5.99], [6.08, 8.07, 5.43]], "Zn": [[0.96, 6.9, 10.0], [4.76, 9.1, 4.41], [5.81, 6.33, 4.37], [9.96, 4.89, 1.18], [10.18, 4.08, 9.25], [10.34, 7.86, 2.16], [1.23, 4.51, 3.0]]}}, "density": {"method": "The volume that VASP's r²SCAN+rVV10 gave after the learned potential's quench.", "known_error": "It was 4% from the measured density (root mean square) in 45 oxide glasses and dense films.", "g_per_cm3": 6.15}, "thermal_conductivity": {"method": "Calculated by the harmonic theory of Allen and Feldman, in r²SCAN+rVV10 without spin, by our plane-wave PAW DFT code. That relaxed the cell's atoms again at its volume, to 0.003 eV/Å, and found its force constants by perturbation theory, at 500 eV and Γ. They were interpolated to 4×4×4 wavevectors, with the long-ranged forces of the Born charges. A mode's diffusivity sums its couplings to the others by the heat flux, and we gave that sum's delta function a Gaussian's standard deviation of 1 meV, which is four spacings of the lower half of the modes. The modes have Bose–Einstein statistics, and the structure is frozen at every temperature. Anharmonicity, the long free paths of sound waves, any electrons' heat and a film's interfaces are left out.", "known_error": "It usually reads low, and it failed its check on films. For about 55 bulk oxide glasses at room temperature, it gave a median 0.8 of the measured value, and 0.65 to 1.1 for eight in ten. About a quarter of those were measured as diffusivities, which we multiplied by our own heat capacities. For 19 oxide and nitride films the median was 0.8 too, but that range was 0.5 to 1.6, and it predicted the changes between one laboratory's films no better than assuming none. In–Zn and In–Ga–Zn oxides read 0.45 to 0.75, and no oxide of Hf or Zr could be checked. Other temperatures are nearly unchecked, and the cold values can be much lower still, as Si₃N₄'s was at 100 K.", "at_300_k_w_per_m_k": 0.81, "along_x_y_and_z_at_300_k_w_per_m_k": [0.811, 0.828, 0.79], "by_temperature_w_per_m_k": {"100 K": 0.462, "150 K": 0.603, "200 K": 0.699, "250 K": 0.765, "300 K": 0.81, "400 K": 0.864, "500 K": 0.894, "600 K": 0.911}}, "dielectric_response": {"method": "Perturbation theory in r²SCAN+rVV10 by our DFT code, on a shifted 2×2×2 mesh, with the ions' part from the harmonic modes at Γ. One soft mode can dominate that part in a cell.", "known_error": "These weren't themselves checked against measurements. In 356 oxide cells both constants were a median 2% above those of a method in VASP, whose static constant erred by about 25% against measured oxides. That one was 1.6 to 1.8 times too high for five of nine films with much La or Zr, and only 0.4 to 0.6 of the four highest measured constants, those of Nb₂O₅, SrTa₂O₆, LaLuO₃ and a bismuth borate.", "electronic_dielectric_constant": 4.19, "static_dielectric_constant": 13.9, "mean_born_charges_e": {"Ga": 2.94, "In": 3.26, "O": -2.08, "Zn": 2.09}}, "run_times": ["r²SCAN+rVV10 relaxation, perturbation theory with a field and Allen–Feldman sums in our DFT code (99 atoms): 659 s on 16 vCPUs (AMD EPYC)."]}